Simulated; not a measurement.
{"formula": "Ca3Si2O7", "space_group": "Ima2", "property": "piezoelectric response", "method": {"name": "r²SCAN, from the Berry phases and stresses of strained cells, the Born charges and the vibrations at Γ, at 0 K", "program": "dft", "known_error": "In our tests of r²SCAN on three crystals like wurtzite, d₃₃ was 2 to 20% from the measured one, and a soft crystal's coefficients, or those whose electrons' and atoms' parts largely cancel, can be much further off."}, "notes": ["The coefficients are the independent ones of one domain, in Voigt's notation, with x along a and y in the plane of a and b. e is for a held strain, and d for a free crystal.", "The remaining notes are on the crystal's structure and ground state.", "The gap in r²SCAN is typically 20 to 30% too narrow, by our tests."], "values": {"largest_longitudinal_e_C_per_m2": 0.32, "largest_longitudinal_d_pC_per_N": 3.6, "largest_shear_d_pC_per_N": 7.7, "size_of_hydrostatic_d_pC_per_N": 0.5, "largest_longitudinal_g_mV_m_per_N": 44.2, "largest_thickness_coupling_k2_percent": 0.9, "largest_shear_thickness_coupling_k2_percent": 3.0, "largest_clamped_film_e31f_C_per_m2": 0.37, "largest_harvesting_figure_GPa": 1.7, "e_C_per_m2": {"e15": -0.34, "e24": -0.03, "e31": -0.17, "e32": 0.08, "e33": 0.02}, "d_pC_per_N": {"d15": -7.7, "d24": -0.6, "d31": -2.0, "d32": 1.0, "d33": 0.5}, "elastic_constants_GPa": {"C11": 134, "C12": 61.2, "C13": 60.8, "C22": 169, "C23": 64.4, "C33": 154, "C44": 54.1, "C55": 43.7, "C66": 57.8}}, "structure": {"cell": {"a": 21.97, "b": 5.084, "c": 11.436}, "sites": [["Ca", "4a", 0, 0, 0], ["Ca", "4b", 0.25, 0.0011, 0.2984], ["Ca", "8c", 0.1043, 0.5031, 0.23], ["Ca", "8c", 0.1682, 0.5032, 0.5231], ["Si", "4a", 0, 0, 0.2527], ["Si", "4b", 0.25, 0.5728, 0.1092], ["Si", "8c", 0.1004, 0.0588, 0.4204], ["O", "4b", 0.25, 0.2473, 0.6095], ["O", "4b", 0.25, 0.7078, 0.9779], ["O", "8c", 0.041, 0.1878, 0.3429], ["O", "8c", 0.0419, 0.6788, 0.6716], ["O", "8c", 0.0917, 0.1931, 0.5476], ["O", "8c", 0.0962, 0.7426, 0.4156], ["O", "8c", 0.1589, 0.1983, 0.3584], ["O", "8c", 0.1912, 0.7032, 0.176]], "relaxed_in": "r²SCAN", "starting_structure": "a measured one from the Crystallography Open Database"}, "ground_state": {"method": "r²SCAN", "program": "dft", "energy_above_hull_meV_per_atom": 1, "magnetic_order": "none"}, "notes_on_the_results": {"notes": ["The longitudinal e is largest in size along (x, y, z) = (0.82, 0.00, 0.57), at −0.32 C/m². Of that, +0.02 comes from the electrons with the atoms held, and −0.34 from the atoms' shifts.", "A plate's most nearly longitudinal thickness vibration has a coupling k² of up to 0.9%, with the plate's normal along (x, y, z) = (0.83, 0.00, 0.56). Along it, the static permittivity with the cell held is 9.1, and the stiffness against stretching is 142 GPa. A shear thickness vibration's k² is up to 3.0%, with the normal along a. Its motion is along (x, y, z) = (0.00, 0.00, 1.00), with an e of 0.34 C/m² in size and a stiffness at zero field of 43.7 GPa. The static permittivity along that normal is 9.6.", "In a film that its substrate holds in the plane, the transverse coefficient e₃₁,f, which is the charge on its faces for a stretch in the plane, is up to 0.37 C/m² in size, with the film's normal along (x, y, z) = (0.85, 0.00, 0.52). With that normal, e₃₁,f is +0.37 C/m² for a stretch along (x, y, z) = (−0.52, 0.00, 0.85), against +0.18 for one across that. Of the +0.37, −0.05 comes from the electrons with the atoms held, and +0.42 from the atoms' shifts. The harvesting figure e₃₁,f²/ε is up to 1.7 GPa, with the normal along (x, y, z) = (0.85, 0.00, 0.53), where the film's relative permittivity is 9.2.", "In size, the largest longitudinal d is 3.6 pC/N, along (x, y, z) = (0.83, 0.00, 0.56). The largest voltage coefficient g of a plate with electrodes on its faces, which is d over the free crystal's permittivity, both along its normal, is 44.2 mV m/N, along (x, y, z) = (0.81, 0.00, 0.59). The largest shear coefficient of any cut is 7.7 pC/N in size, with the field along a, and the shear in a plane that contains the field. The hydrostatic coefficient, which is the polarisation that an equal pressure on all sides gives, is 0.5 pC/N in size. For a field along the polar axis, in whichever sense gives the larger result, the least of the three principal strain coefficients is −1.0 pC/N."]}, "run_times": {"this_property": ["r²SCAN DFPT Γ-point phonons, permittivity and Born charges with their ground state (48 atoms, 24 k-points, further k-points of its own for the field's response): 4.6 min on 16 vCPUs (AMD EPYC).", "r²SCAN single point with Berry-phase polarisation, 7 runs (48 atoms, 108 k-points): 3.6 to 5.8 min each on 16 vCPUs (AMD EPYC), summing to 33 min.", "Together these used 10 vCPU-hours."]}}